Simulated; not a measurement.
{"formula": "Ba5Ir2O9", "space_group": "P321", "property": "spin–orbit splittings at the band edges", "method": {"name": "r²SCAN with spin–orbit coupling", "program": "dft", "known_error": "In our tests on 11 semiconductors with no atom heavier than tellurium, r²SCAN's split-off energies were typically 5% under the measured ones (in Carrier and Wei, arXiv:cond-mat/0403409), while its gaps are usually too narrow, and its spin splittings have had only one test against measurement (Sakano et al., arXiv:1205.3005)."}, "notes": ["The bands, and so the gap, were made self-consistent with spin–orbit coupling, with no atom moved.", "Coordinates of k are in the reciprocal axes of the conventional cell."], "caution": "Some of these results are doubtful; see the notes after them.", "values": {"r²SCAN_gap_without_the_coupling_eV": 0.45, "r²SCAN_gap_with_the_coupling_eV": 0.57, "valence_top_at": "near k = (0.5, 0, 0.08)", "conduction_bottom_at": "near k = (0.17, 0, 0.5)", "valence_spin_splitting_meV": 5, "valence_spin_splitting_coefficient_α_eV_Å": 0.05, "conduction_spin_splitting_meV": 3, "conduction_spin_splitting_coefficient_α_eV_Å": "under 0.05"}, "structure": {"cell": {"a": 10.173, "c": 8.882}, "sites": [["Ba", "1a", 0, 0, 0], ["Ba", "2d", "1/3", "2/3", 0.2463], ["Ba", "3e", 0.6342, 0, 0], ["Ba", "3f", 0.6717, 0, 0.5], ["Ba", "6g", 0.0335, 0.3371, 0.7351], ["Ir", "2c", 0, 0, 0.3598], ["Ir", "2d", "1/3", "2/3", 0.6052], ["Ir", "2d", "1/3", "2/3", 0.8854], ["O", "3f", 0.1596, 0, 0.5], ["O", "6g", 0.0076, 0.8402, 0.2272], ["O", "6g", 0.1604, 0.6503, 0.7455], ["O", "6g", 0.1802, 0.4966, 0.0182], ["O", "6g", 0.1816, 0.5028, 0.4724]], "relaxed_in": "r²SCAN", "starting_structure": "a guess, made by putting other elements into another crystal's structure, and relaxing or resizing it with learned potentials"}, "ground_state": {"method": "r²SCAN", "program": "dft", "energy_above_hull_meV_per_atom": 0, "magnetic_order": "none"}, "notes_on_the_results": {"notes": ["r²SCAN's gap with the coupling, 0.57 eV, is well under HSE06's with spin–orbit coupling, 1.54, which can make the spin splittings many times too large.", "Without the coupling, the conduction edge at A has three levels within 166 meV. With it, the second pair of levels there lies 81 meV higher than the first, and the third 124 meV higher. The closest fit to one threefold level has a split-off energy of under 1 meV. That doesn't count as a value, since the fit misses one of the levels by 29 meV.", "Without the coupling, the valence edge isn't a threefold level that lies clear of the other bands, so it gets no split-off energy.", "Spins at the valence edge: the band's two branches lie 4.7 meV apart. The edge lies 0.059 Å⁻¹ from M, where time reversal makes them meet, and under 1 meV higher than the band there. Near M they part by 2αk, with a linear coefficient α of 0.05 eV Å roughly along [2 1 3] and under 0.05 across it. The spins point towards the point or away from it, in a radial pattern, one way where k lies roughly along [2 1 −2] and the other way where it lies across that. Their component along any one axis makes up at most 79% of their squared length, with each direction of k weighted by its splitting squared. The points that are equivalent to it, or nearly, have other axes, and over them all the share is 63%. Rashba's pattern makes up 2% of the spins' squared length, with the same weights.", "Spins at the conduction edge: the band's two branches lie 3.2 meV apart. The edge lies 0.119 Å⁻¹ from A, where time reversal makes them meet, and under 1 meV lower than the band there. Near A they have no splitting that is linear in k, or one with a coefficient under 0.05 eV Å. The fit gives about 0.018, which is too small to be resolved here.", "The remaining notes are on the crystal's structure and ground state.", "The ground state's band edges weren't searched for again with spin–orbit coupling, so its gap with that may be too wide.", "In r²SCAN, a gap as narrow as this crystal's is often half the real one, or less."]}, "run_times": {"this_property": ["r²SCAN+SOC single point with band energies (48 atoms, 3×3×3 k-mesh, with a search for the band edges over many further k-points): 5.3 min on 16 vCPUs (AMD EPYC)."]}}